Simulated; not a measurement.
{"formula": "Sc3AuC2", "space_group": "P6_3/mmc", "property": "orbital make-up of the electronic states", "method": {"name": "r²SCAN, with Löwdin's projections of the states", "program": "our DFT code", "known_error": "In our tests on 61 crystals, our DFT code and VASP agreed within 0.05 eV on a centre and 1 point on a share nine times in ten, but another choice of orbitals often changes a share by 10 to 60% of itself, and typically moves a centre by 0.1 eV, or by 0.3 for an early metal's d and 0.7 for a metal's p."}, "notes": ["Our DFT code projects the states on free atoms' orbitals, made orthogonal by Löwdin's method, and our own script averages over energy, so counts and shares are approximate.", "A shell's centre is the mean energy of the middle 80% of its filled states, over all its element's atoms, and its marks are the means around their 10% and 90% points. Its count includes its share of the bonds, so a formally empty shell has one too.", "Energies are from the valence-band top, and states are counted down to −12 eV, or −17 for Sc 3d and C 2p. A shell may have gaps between its marks, so its centre is a mean and needn't be a level. Weight in a distant band can pull a mark far out, and the centre too.", "The shares of the highest filled and the lowest empty state are means over any states that are degenerate with them. Those within 0.3 eV can differ, since a flatter band nearby can outweigh that state.", "The d shell of Sc is wide enough to take in part of the neighbours' states, so its weight in the filled states can be too high.", "These states are calculated without spin–orbit coupling, which would split Au 5d.", "The remaining notes are on the crystal's structure and ground state.", "In an intermetallic compound, boride, carbide or silicide of a transition metal, the gap in r²SCAN can be too wide as well as too narrow."], "caution": "Some of these results are doubtful; see the notes after them.", "values": {"filled_shells": {"Sc 3d": {"electrons_per_atom": 1.7, "centre_eV": null, "lower_mark_eV": null, "upper_mark_eV": -0.4}, "Au 5d": {"electrons_per_atom": 9.7, "centre_eV": -4.38, "lower_mark_eV": -5.0, "upper_mark_eV": -3.3}, "C 2p": {"electrons_per_atom": 3.5, "centre_eV": -1.16, "lower_mark_eV": -2.5, "upper_mark_eV": -0.4}}, "shares_within_0.3_eV_of_the_valence_band_top_percent": {"C 2p": 60, "Sc 3d": 37, "Au 5d": 1, "the rest": 2}, "shares_within_0.3_eV_of_the_conduction_band_bottom_percent": {"Sc 3d": 34, "C 2p": 13, "Au 5d": 3, "the rest": 50}, "shares_of_the_highest_filled_state_percent": {"C 2p": 56, "Sc 3d": 41, "Au 5d": 2, "the rest": 1}, "shares_of_the_lowest_empty_state_percent": {"Sc 3d": 32, "C 2p": 13, "Au 5d": 2, "the rest": 54}}, "structure": {"cell": {"a": 3.382, "c": 18.927}, "sites": [["Sc", "2a", 0, 0, 0], ["Sc", "4f", "1/3", "2/3", 0.1312], ["Au", "2b", 0, 0, 0.25], ["C", "4f", "1/3", "2/3", 0.5762]], "relaxed_in": "r²SCAN", "starting_structure": "a calculated one from the Open Quantum Materials Database"}, "ground_state": {"method": "r²SCAN", "program": "our DFT code", "energy_above_hull_meV_per_atom": 8, "magnetic_order": "none"}, "notes_on_the_results": {"notes": ["Part of Sc 3d lies far down, among the s bands, which pull its lower mark down to −7.2 eV, and can pull its centre too, which comes out at −1.79 eV, so neither is given as a value.", "The rest of the states lies in shells that aren't named, such as most elements' outer s, or in no orbital, as between the atoms. At the conduction-band bottom it is so large that the named shells are a poor description. Most metals' empty p shells aren't projected on, so their neighbours' counts and shares take in part of that weight.", "The remaining notes are on the crystal's structure and ground state.", "Spin–orbit coupling takes the ground state's density of states at the Fermi level from 0.00 to 0.12 per eV per atom."]}, "run_times": {"this_property": ["Our DFT code, r²SCAN single point with density of states (12 atoms, 300 k-points, 1,083-point k-mesh for the density of states): 7 s on 16 vCPUs (AMD EPYC)."]}}